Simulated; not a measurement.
{"formula": "MgHg3Te4", "space_group": "P-43m", "property": "point defect", "of": {"defect": "Pm on Hg's site"}, "method": {"name": "HSE06 supercell at one k-point, with the atoms held where r²SCAN+rVV10 left them after a search in PBEsol, and corrected for its size, with the 4f electrons of Pm held in the core, as many as Pm³⁺ has", "program": "VASP 6.6.1, with our DFT code for the band gap and the permittivities, and pydefect 0.10.1 for the correction", "known_error": "This sort of defect wasn't checked systematically, but donors' levels deeper than 0.1 eV were 0.3 eV from measured ones on average, and anion vacancies' 0.5 eV; any level at which the 4f shell of Pm gains or loses an electron is missing, and so is any charge that needs one."}, "notes": ["Charges from +1 to −1 were calculated, in a supercell of 48 atoms whose images lie 11.3 Å apart. There, at one mean-value k-point, away from Γ, VASP relaxed eleven defect structures with PBEsol, and then, with r²SCAN+rVV10, the best at each charge that the defect held. A relaxation stops, often at its first step in the second functional, once it is predicted to gain under 4 meV more in the first or 8 meV in the second, and that gain is counted. One that runs out of steps may have up to 50 meV left. The size correction (after Kumagai and Oba) uses a static permittivity of 16.8, from our DFT code's perturbation theory with r²SCAN. That functional gives this crystal a direct gap of only 0.40 eV, so the permittivity is a rough one, from a coarse k-mesh that avoids the points of high symmetry.", "The 4f electrons of Pm are held in the core, so any band edge, level or trapping that they would bring is left out.", "Only the nearest neighbours are listed, so longer bonds may be left out.", "A shallow level's depth isn't the hybrid's own, since the model takes its mass and permittivity from the study in r²SCAN.", "The remaining notes are on the crystal's structure and ground state.", "The ground state's two gaps alone don't show whether spin–orbit coupling has inverted the bands.", "With spin–orbit coupling a gap in r²SCAN+rVV10 is usually too narrow, unless the bands are inverted, so it needn't be nearer the real one than the gap without."], "caution": "Some of these results are doubtful; see the notes after them.", "structure": {"cell": {"a": 6.504}, "sites": [["Mg", "1a", 0, 0, 0], ["Hg", "3c", 0, 0.5, 0.5], ["Te", "4e", 0.2473, 0.2473, 0.2473]], "relaxed_in": "r²SCAN+rVV10", "starting_structure": "a calculated one, made by putting other elements into a structure from the Materials Project or the Crystallography Open Database and relaxing it with the learned potential PET-OMat"}, "values": {"host_band_gap_eV": 0.77, "stable_charges": [1, 0], "transition_levels": [{"charges": "+1/0", "above_valence_band_eV": 0.77, "below_conduction_band_eV": 0.0, "kind": "shallow donor"}]}, "ground_state": {"method": "r²SCAN+rVV10", "program": "our DFT code", "energy_above_hull_meV_per_atom": 13, "magnetic_order": "none"}, "notes_on_the_results": {"notes": ["VASP then ran HSE06 on two of the defect's structures and on the perfect cell, with the atoms held. Those are the states that were stable in r²SCAN or might become so, and the hybrid hasn't tested any other charge. The valence-band top is the perfect cell's highest level, moved by r²SCAN's step from its k-point to the true top, and the gap of 0.8 eV is HSE06's by our DFT code. These values leave out spin–orbit coupling, which narrows the ground state's gap by 0.24 eV.", "As the Fermi level rises through the gap, the defect's charge goes from +1 to 0. (+1/0) is shallow: no deeper state of its electron was found, and a hydrogen-like model with a calculated band mass of 0.07 free-electron masses binds it by under 0.01 eV. No negative state was found to be stable in the gap.", "Counting from the valence-band top, the study from r²SCAN+rVV10's energies, in the same gap, has (+1/0) shallow, under 0.01 eV from the conduction-band bottom by a hydrogen-like model.", "At a charge of +1, it has 4 Te at 3.00 Å, where Hg had 4 Te at 2.83 Å.", "Another form of this crystal is 1 meV per atom lower, so this one may be unstable to a distortion that this supercell can't hold.", "The remaining notes are on the crystal's structure and ground state.", "In r²SCAN+rVV10, a gap as narrow as this crystal's is often half the real one, or less."]}, "run_times": {"this_property": ["Our DFT code, r²SCAN single point, 2 runs (8 atoms): 5 s (32 k-points) and 10 s (128 k-points) on 4 vCPUs (Intel Xeon 6975P-C).", "Our DFT code, r²SCAN single point with band energies, 3 runs (8 atoms, 5×5×5 k-mesh): from 7 s (bands at 4 k-points) to 26 s (bands at 36 k-points) on 4 vCPUs, summing to 45 s.", "Our DFT code, HSE06 single point with band energies (8 atoms, 54 k-points, bands at 1 k-point): 41 s on 16 vCPUs (AMD EPYC).", "Our DFT code, r²SCAN DFPT permittivity and Born charges with their ground state (8 atoms, 32 k-points): 5.0 min on 4 vCPUs (Intel Xeon 6975P-C).", "Our DFT code, r²SCAN DFPT Γ-point phonons with their ground state (8 atoms, 32 k-points): 13 min on 4 vCPUs (Intel Xeon 6975P-C).", "pydefect, finite-size charge corrections, 11 runs: 2 to 3 s each on 4 vCPUs (AMD EPYC), summing to 26 s.", "Its runs, timed or not, include those on the perfect crystal, and the semilocal search for the defect's structures."]}}